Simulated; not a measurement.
{"formula": "La8Au2In", "space_group": "C2/m", "property": "orbital make-up of the electronic states", "method": {"name": "r²SCAN, with Löwdin's projections of the states", "program": "our DFT code", "known_error": "In our tests on 61 crystals, our DFT code and VASP agreed within 0.05 eV on a centre and 1 point on a share nine times in ten, but another choice of orbitals often changes a share by 10 to 60% of itself, and typically moves a centre by 0.1 eV, or by 0.3 for an early metal's d and 0.7 for a metal's p."}, "notes": ["Our DFT code projects the states on free atoms' orbitals, made orthogonal by Löwdin's method, and our own script averages over energy, so counts and shares are approximate.", "A shell's centre is the mean energy of the middle 80% of its filled states, over all its element's atoms, and its marks are the means around their 10% and 90% points. Its count includes its share of the bonds, so a formally empty shell has one too.", "Energies are from the Fermi level, and states are counted down to −12 eV, or −17 for La 5d, In 5s and In 5p. A shell may have gaps between its marks, so its centre is a mean and needn't be a level. Weight in a distant band can pull a mark far out, and the centre too.", "Densities of states are of both spins, and are converged to about 5%, except beside narrow peaks and in dips. Those at the Fermi level are averaged over about 0.1 eV, so beside a steep edge they take in its tail.", "The rest of the states lies in shells that aren't named, such as most elements' outer s, or in no orbital, as between the atoms. Most metals' empty p shells aren't projected on, so their neighbours' counts and shares take in part of that weight.", "The d shell of La is wide enough to take in part of the neighbours' states, so its weight in the filled states and at the Fermi level can be too high.", "The f shell of La is empty in the free atom, so its count is mixed in from other states, and its weight in the filled states and at the Fermi level depends much on the projection.", "These states are calculated without spin–orbit coupling, which would split Au 5d and In 5p."], "caution": "The crystal's structure or ground state is in some doubt; see the notes after the results.", "values": {"filled_shells": {"La 5d": {"electrons_per_atom": 2.3, "centre_eV": -1.2, "lower_mark_eV": -4.4, "upper_mark_eV": -0.2}, "La 4f": {"electrons_per_atom": 0.1, "centre_eV": -1.05, "lower_mark_eV": -4.7, "upper_mark_eV": -0.1}, "Au 5d": {"electrons_per_atom": 9.5, "centre_eV": -5.05, "lower_mark_eV": -5.3, "upper_mark_eV": -4.8}, "In 5s": {"electrons_per_atom": 1.2, "centre_eV": -5.23, "lower_mark_eV": -5.5, "upper_mark_eV": -4.2}, "In 5p": {"electrons_per_atom": 2.2, "centre_eV": -1.28, "lower_mark_eV": -1.9, "upper_mark_eV": -0.4}}, "states_at_the_fermi_level_per_eV_per_atom": 1.06, "mean_states_per_eV_per_atom_in_ranges_from_the_fermi_level": {"−1.5 to 0 eV": 1.07, "−0.3 to 0 eV": 0.98, "0 to 0.3 eV": 1.27, "0 to 1.5 eV": 1.51}, "shares_at_the_fermi_level_percent": {"La 5d": 74, "La 4f": 8, "In 5p": 4, "Au 5d": 2, "the rest": 12}, "states_at_the_fermi_level_per_eV_per_atom_of_its_element": {"La 5d": 1.08, "La 4f": 0.12, "Au 5d": 0.092, "In 5s": 0.031, "In 5p": 0.47}}, "structure": {"cell": {"a": 9.228, "b": 14.529, "c": 5.669, "beta": 105.73}, "sites": [["La", "4g", 0, 0.2423, 0], ["La", "4i", 0.3912, 0, 0.1959], ["La", "8j", 0.1851, 0.1141, 0.5698], ["Au", "4h", 0, 0.3139, 0.5], ["In", "2a", 0, 0, 0]], "relaxed_in": "r²SCAN", "starting_structure": "a calculated one from the Alexandria database"}, "ground_state": {"method": "r²SCAN", "program": "our DFT code", "energy_above_hull_meV_per_atom": 97, "magnetic_order": "ferromagnetic", "kind_of_order_is_decided_in_this_method": false}, "notes_on_the_results": {"notes": ["Within 1.5 eV of the Fermi level the density of states, per eV and atom and averaged over about 0.1 eV, is highest (2.65) at the upper end of that range. Within 1.5 eV of the Fermi level it is lowest (0.76) at −1.30 eV.", "The remaining notes are on the crystal's structure and ground state.", "Another structure of this formula, one from Alexandria in space group C2/m too but with its atoms arranged differently, lies 68 meV per atom below the crystal.", "The magnetic order is undecided, since the lowest states are too close to rank with confidence. DFT often gives a metal weak moments that the real one lacks, so this one's may not be real."]}, "run_times": {"this_property": ["Our DFT code, r²SCAN single point with density of states (11 atoms, 175 k-points, 972-point k-mesh for the density of states, spin-polarised): 12 min on 16 vCPUs (Intel Xeon)."]}}